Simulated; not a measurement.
{"material": "amorphous P₀.₉Ta₀.₁O₂.₅ on GaN", "family": "amorphous insulators on GaN and silicon carbide", "design": {"channel": "GaN", "host": "P", "guest": "Ta", "share": 0.1, "nitrogen": 0}, "what": "one periodic stack of amorphous P₀.₉Ta₀.₁O₂.₅ and GaN(0001), with two interfaces", "formula": "Ga120Ta3H18N120O89P29", "method": "Quenched from the melt with the learned potential PET-MAD, and partly relaxed in r²SCAN with the channel's inner planes held. The barriers use this stack's line-up, HSE06 edges for the channel, and dielectric-dependent PBE0 edges for the vibrating glass. The channel is two mirrored halves, whose backs are capped with hydrogen and face each other across a gap.", "check_against_measurements": {"summary": "Barriers for holes were compared with 18 photoemission values from three groups, mostly of simple oxides on GaN. A change of insulator within one group's values was 0.63 eV off, against 1.03 eV for predicting no change, but among the metal oxides alone it was hardly better than predicting no change. Barriers for electrons failed the same check (1.6 eV off, no better than no change), and oxynitrides, the interface's own dipole and the other properties are unchecked.", "properties": {"barrier for holes": {"bar": "missed, with an error in a change of 0.63 eV, where 0.5 was allowed and predicting no change gives 1.03", "least_change_taken_as_resolved": "0.65 eV"}}, "failed": {"barrier for electrons": "an error in a change of 1.63 eV, against a bar of 0.50 and 1.60 for predicting no change"}}, "known_limit": "Against 12 measured cases on GaN and SiC, ten of this method's conduction edges were within about 0.8 eV, as often high as low. MgO's was about 3 eV too low, and that of an oxide of Al and Ti 1.5 eV too high. So a change in the barrier for electrons between insulators was no better than predicting none.", "caveats": ["By our own rule, a cell is partly crystallised if its cations' strongest Bragg peak is over half a perfect crystal's. Glassy ones have 0.15 to 0.4 of it, and some lie between.", "The hybrid's gaps of these glasses can miss those of real films by about 2 eV either way. Silica's is 9.9 eV against a measured 8.9 (Afanas'ev and Stesmans, 2000), and MgO's barriers on GaN are 2.3 eV for holes and 0.1 for electrons, against a measured 1.2 and 2.8 (Supardan and colleagues, 2019)."], "quench_ps": 13.8, "partly_crystallised": false, "strongest_bragg_peak_of_the_cations": 0.287, "barriers_ev": {"electrons": null, "holes": null}, "r2scan_gap_at_one_k_point_ev": 0.077, "largest_force_left_ev_angstrom": 0.157, "structure_from_learned_potential": {"lattice_angstrom": [[9.567, 5.524, 0.0], [-9.567, 5.524, 0.0], [0.0, 0.0, 52.234]], "sites_fractional": [["Ga", 0.0048, 0.5007, 0.5355], ["Ga", 0.1715, 0.8338, 0.5382], ["Ga", 0.0024, 0.9934, 0.5386], ["Ga", 0.1671, 0.335, 0.5406], ["Ga", 0.3398, 0.6685, 0.5368], ["Ga", 0.3251, 0.1568, 0.5401], ["Ga", 0.5027, 0.4957, 0.5375], ["Ga", 0.6704, 0.8328, 0.5353], ["Ga", 0.5003, 0.0032, 0.534], ["Ga", 0.666, 0.3302, 0.5348], ["Ga", 0.8367, 0.6627, 0.538], ["Ga", 0.8363, 0.1625, 0.5404], ["N", 0.173, 0.6674, 0.5248], ["N", 0.3327, 0.9998, 0.5239], ["N", 0.165, 0.168, 0.5269], ["N", 0.3375, 0.5, 0.5259], ["N", 0.5038, 0.8357, 0.5243], ["N", 0.4967, 0.328, 0.5244], ["N", 0.6702, 0.6633, 0.5257], ["N", 0.8359, 0.9989, 0.5252], ["N", 0.6737, 0.1672, 0.5247], ["N", 0.8354, 0.4984, 0.525], ["N", 0.0, 0.8274, 0.5256], ["N", 0.0017, 0.3326, 0.5255], ["Ga", 0.168, 0.6675, 0.4875], ["Ga", 0.3323, 0.0007, 0.4872], ["Ga", 0.167, 0.1676, 0.4888], ["Ga", 0.3333, 0.4991, 0.4881], ["Ga", 0.5002, 0.8333, 0.4869], ["Ga", 0.4983, 0.332, 0.4876], ["Ga", 0.6671, 0.6654, 0.4876], ["Ga", 0.8344, 0.0012, 0.4879], ["Ga", 0.669, 0.1671, 0.4873], ["Ga", 0.8338, 0.5002, 0.4873], ["Ga", 0.0001, 0.8329, 0.4879], ["Ga", 0.0004, 0.3323, 0.4881], ["N", 0.0, 0.5, 0.4752], ["N", 0.1667, 0.8333, 0.4752], ["N", 0.0, 0.0, 0.4752], ["N", 0.1667, 0.3333, 0.4752], ["N", 0.3333, 0.6667, 0.4752], ["N", 0.3333, 0.1667, 0.4752], ["N", 0.5, 0.5, 0.4752], ["N", 0.6667, 0.8333, 0.4752], ["N", 0.5, 0.0, 0.4752], ["N", 0.6667, 0.3333, 0.4752], ["N", 0.8333, 0.6667, 0.4752], ["N", 0.8333, 0.1667, 0.4752], ["Ga", 0.0, 0.5, 0.4377], ["Ga", 0.1667, 0.8333, 0.4377], ["Ga", 0.0, 0.0, 0.4377], ["Ga", 0.1667, 0.3333, 0.4377], ["Ga", 0.3333, 0.6667, 0.4377], ["Ga", 0.3333, 0.1667, 0.4377], ["Ga", 0.5, 0.5, 0.4377], ["Ga", 0.6667, 0.8333, 0.4377], ["Ga", 0.5, 0.0, 0.4377], ["Ga", 0.6667, 0.3333, 0.4377], ["Ga", 0.8333, 0.6667, 0.4377], ["Ga", 0.8333, 0.1667, 0.4377], ["N", 0.1667, 0.6667, 0.4255], ["N", 0.3333, 1.0, 0.4255], ["N", 0.1667, 0.1667, 0.4255], ["N", 0.3333, 0.5, 0.4255], ["N", 0.5, 0.8333, 0.4255], ["N", 0.5, 0.3333, 0.4255], ["N", 0.6667, 0.6667, 0.4255], ["N", 0.8333, 1.0, 0.4255], ["N", 0.6667, 0.1667, 0.4255], ["N", 0.8333, 0.5, 0.4255], ["N", 0.0, 0.8333, 0.4255], ["N", 1.0, 0.3333, 0.4255], ["Ga", 0.1667, 0.6667, 0.388], ["Ga", 0.3333, 1.0, 0.388], ["Ga", 0.1667, 0.1667, 0.388], ["Ga", 0.3333, 0.5, 0.388], ["Ga", 0.5, 0.8333, 0.388], ["Ga", 0.5, 0.3333, 0.388], ["Ga", 0.6667, 0.6667, 0.388], ["Ga", 0.8333, 1.0, 0.388], ["Ga", 0.6667, 0.1667, 0.388], ["Ga", 0.8333, 0.5, 0.388], ["Ga", 0.0, 0.8333, 0.388], ["Ga", 1.0, 0.3333, 0.388], ["N", 0.0, 0.5, 0.3757], ["N", 0.1667, 0.8333, 0.3757], ["N", 0.0, 0.0, 0.3757], ["N", 0.1667, 0.3333, 0.3757], ["N", 0.3333, 0.6667, 0.3757], ["N", 0.3333, 0.1667, 0.3757], ["N", 0.5, 0.5, 0.3757], ["N", 0.6667, 0.8333, 0.3757], ["N", 0.5, 0.0, 0.3757], ["N", 0.6667, 0.3333, 0.3757], ["N", 0.8333, 0.6667, 0.3757], ["N", 0.8333, 0.1667, 0.3757], ["Ga", 0.0, 0.5, 0.3383], ["Ga", 0.1667, 0.8333, 0.3383], ["Ga", 0.0, 0.0, 0.3383], ["Ga", 0.1667, 0.3333, 0.3383], ["Ga", 0.3333, 0.6667, 0.3383], ["Ga", 0.3333, 0.1667, 0.3383], ["Ga", 0.5, 0.5, 0.3383], ["Ga", 0.6667, 0.8333, 0.3383], ["Ga", 0.5, 0.0, 0.3383], ["Ga", 0.6667, 0.3333, 0.3383], ["Ga", 0.8333, 0.6667, 0.3383], ["Ga", 0.8333, 0.1667, 0.3383], ["N", 0.1667, 0.6667, 0.326], ["N", 0.3333, 1.0, 0.326], ["N", 0.1667, 0.1667, 0.326], ["N", 0.3333, 0.5, 0.326], ["N", 0.5, 0.8333, 0.326], ["N", 0.5, 0.3333, 0.326], ["N", 0.6667, 0.6667, 0.326], ["N", 0.8333, 1.0, 0.326], ["N", 0.6667, 0.1667, 0.326], ["N", 0.8333, 0.5, 0.326], ["N", 0.0, 0.8333, 0.326], ["N", 1.0, 0.3333, 0.326], ["H", 0.3333, 1.0, 0.3065], ["H", 0.1667, 0.1667, 0.3065], ["H", 0.3333, 0.5, 0.3065], ["H", 0.5, 0.8333, 0.3065], ["H", 0.6667, 0.6667, 0.3065], ["H", 0.6667, 0.1667, 0.3065], ["H", 0.8333, 0.5, 0.3065], ["H", 0.0, 0.8333, 0.3065], ["H", 1.0, 0.3333, 0.3065], ["Ga", 0.0008, 0.5011, 0.0], ["Ga", 0.1673, 0.8349, 0.0024], ["Ga", 0.9998, 0.9979, 0.0006], ["Ga", 0.1704, 0.3305, 0.998], ["Ga", 0.3286, 0.665, 0.9992], ["Ga", 0.3402, 0.1663, 0.9988], ["Ga", 0.5014, 0.5007, 0.003], ["Ga", 0.664, 0.8303, 0.0015], ["Ga", 0.5035, 0.0015, 0.0029], ["Ga", 0.6681, 0.3313, 0.0029], ["Ga", 0.8299, 0.6662, 0.0013], ["Ga", 0.831, 0.1658, 0.9995], ["N", 0.1658, 0.6669, 0.0127], ["N", 0.335, 0.0008, 0.0129], ["N", 0.1709, 0.1655, 0.011], ["N", 0.3305, 0.4992, 0.0115], ["N", 0.4956, 0.8286, 0.012], ["N", 0.5005, 0.3326, 0.0129], ["N", 0.667, 0.6674, 0.0146], ["N", 0.8327, 0.9999, 0.0115], ["N", 0.6706, 0.1664, 0.0148], ["N", 0.8358, 0.5018, 0.0122], ["N", 0.9982, 0.8315, 0.0127], ["N", 0.0027, 0.3321, 0.0102], ["Ga", 0.1669, 0.6666, 0.05], ["Ga", 0.3338, 0.001, 0.0502], ["Ga", 0.168, 0.1671, 0.0491], ["Ga", 0.3322, 0.4999, 0.0495], ["Ga", 0.499, 0.832, 0.0498], ["Ga", 0.4996, 0.3325, 0.0502], ["Ga", 0.6671, 0.667, 0.0509], ["Ga", 0.8332, 0.0004, 0.0495], ["Ga", 0.6678, 0.1666, 0.051], ["Ga", 0.8342, 0.5007, 0.0499], ["Ga", 0.9994, 0.8331, 0.0501], ["Ga", 0.0005, 0.3328, 0.0489], ["N", 0.0, 0.5, 0.062], ["N", 0.1667, 0.8333, 0.062], ["N", 0.0, 0.0, 0.062], ["N", 0.1667, 0.3333, 0.062], ["N", 0.3333, 0.6667, 0.062], ["N", 0.3333, 0.1667, 0.062], ["N", 0.5, 0.5, 0.062], ["N", 0.6667, 0.8333, 0.062], ["N", 0.5, 0.0, 0.062], ["N", 0.6667, 0.3333, 0.062], ["N", 0.8333, 0.6667, 0.062], ["N", 0.8333, 0.1667, 0.062], ["Ga", 0.0, 0.5, 0.0994], ["Ga", 0.1667, 0.8333, 0.0994], ["Ga", 0.0, 0.0, 0.0994], ["Ga", 0.1667, 0.3333, 0.0994], ["Ga", 0.3333, 0.6667, 0.0994], ["Ga", 0.3333, 0.1667, 0.0994], ["Ga", 0.5, 0.5, 0.0994], ["Ga", 0.6667, 0.8333, 0.0994], ["Ga", 0.5, 0.0, 0.0994], ["Ga", 0.6667, 0.3333, 0.0994], ["Ga", 0.8333, 0.6667, 0.0994], ["Ga", 0.8333, 0.1667, 0.0994], ["N", 0.1667, 0.6667, 0.1117], ["N", 0.3333, 1.0, 0.1117], ["N", 0.1667, 0.1667, 0.1117], ["N", 0.3333, 0.5, 0.1117], ["N", 0.5, 0.8333, 0.1117], ["N", 0.5, 0.3333, 0.1117], ["N", 0.6667, 0.6667, 0.1117], ["N", 0.8333, 1.0, 0.1117], ["N", 0.6667, 0.1667, 0.1117], ["N", 0.8333, 0.5, 0.1117], ["N", 0.0, 0.8333, 0.1117], ["N", 1.0, 0.3333, 0.1117], ["Ga", 0.1667, 0.6667, 0.1492], ["Ga", 0.3333, 1.0, 0.1492], ["Ga", 0.1667, 0.1667, 0.1492], ["Ga", 0.3333, 0.5, 0.1492], ["Ga", 0.5, 0.8333, 0.1492], ["Ga", 0.5, 0.3333, 0.1492], ["Ga", 0.6667, 0.6667, 0.1492], ["Ga", 0.8333, 1.0, 0.1492], ["Ga", 0.6667, 0.1667, 0.1492], ["Ga", 0.8333, 0.5, 0.1492], ["Ga", 0.0, 0.8333, 0.1492], ["Ga", 1.0, 0.3333, 0.1492], ["N", 0.0, 0.5, 0.1614], ["N", 0.1667, 0.8333, 0.1614], ["N", 0.0, 0.0, 0.1614], ["N", 0.1667, 0.3333, 0.1614], ["N", 0.3333, 0.6667, 0.1614], ["N", 0.3333, 0.1667, 0.1614], ["N", 0.5, 0.5, 0.1614], ["N", 0.6667, 0.8333, 0.1614], ["N", 0.5, 0.0, 0.1614], ["N", 0.6667, 0.3333, 0.1614], ["N", 0.8333, 0.6667, 0.1614], ["N", 0.8333, 0.1667, 0.1614], ["Ga", 0.0, 0.5, 0.1989], ["Ga", 0.1667, 0.8333, 0.1989], ["Ga", 0.0, 0.0, 0.1989], ["Ga", 0.1667, 0.3333, 0.1989], ["Ga", 0.3333, 0.6667, 0.1989], ["Ga", 0.3333, 0.1667, 0.1989], ["Ga", 0.5, 0.5, 0.1989], ["Ga", 0.6667, 0.8333, 0.1989], ["Ga", 0.5, 0.0, 0.1989], ["Ga", 0.6667, 0.3333, 0.1989], ["Ga", 0.8333, 0.6667, 0.1989], ["Ga", 0.8333, 0.1667, 0.1989], ["N", 0.1667, 0.6667, 0.2111], ["N", 0.3333, 1.0, 0.2111], ["N", 0.1667, 0.1667, 0.2111], ["N", 0.3333, 0.5, 0.2111], ["N", 0.5, 0.8333, 0.2111], ["N", 0.5, 0.3333, 0.2111], ["N", 0.6667, 0.6667, 0.2111], ["N", 0.8333, 1.0, 0.2111], ["N", 0.6667, 0.1667, 0.2111], ["N", 0.8333, 0.5, 0.2111], ["N", 0.0, 0.8333, 0.2111], ["N", 1.0, 0.3333, 0.2111], ["H", 0.3333, 1.0, 0.2307], ["H", 0.1667, 0.1667, 0.2307], ["H", 0.3333, 0.5, 0.2307], ["H", 0.5, 0.8333, 0.2307], ["H", 0.6667, 0.6667, 0.2307], ["H", 0.6667, 0.1667, 0.2307], ["H", 0.8333, 0.5, 0.2307], ["H", 0.0, 0.8333, 0.2307], ["H", 1.0, 0.3333, 0.2307], ["Ta", 0.185, 0.3733, 0.6087], ["O", 0.8392, 0.2876, 0.7303], ["O", 0.3182, 0.9678, 0.9272], ["O", 0.5811, 0.1241, 0.6123], ["O", 0.2923, 0.9923, 0.6084], ["O", 0.9683, 0.1935, 0.5684], ["O", 0.7742, 0.4595, 0.8912], ["O", 0.8008, 0.1646, 0.9633], ["O", 0.5817, 0.5228, 0.8861], ["O", 0.4496, 0.1797, 0.8894], ["O", 0.6807, 0.3023, 0.9688], ["P", 0.5261, 0.7666, 0.5868], ["O", 0.3759, 0.1209, 0.8437], ["O", 0.5932, 0.3534, 0.8545], ["P", 0.5333, 0.4983, 0.9139], ["O", 0.2854, 0.213, 0.9223], ["P", 0.7572, 0.6353, 0.6494], ["O", 0.6446, 0.3266, 0.5706], ["P", 0.5259, 0.346, 0.5811], ["O", 0.0702, 0.9018, 0.9277], ["O", 0.5388, 0.6817, 0.6091], ["O", 0.151, 0.0756, 0.8645], ["O", 0.8426, 0.0656, 0.6589], ["P", 0.8148, 0.137, 0.7334], ["O", 0.2275, 0.2534, 0.7188], ["P", 0.4527, 0.2421, 0.8639], ["O", 0.7826, 0.3763, 0.6164], ["O", 0.4327, 0.6852, 0.6532], ["O", 0.8624, 0.3276, 0.6675], ["O", 0.3884, 0.1731, 0.9644], ["P", 0.6395, 0.2792, 0.6228], ["O", 0.5408, 0.8989, 0.6015], ["P", 0.2088, 0.0116, 0.8422], ["O", 0.9969, 0.3616, 0.6083], ["O", 0.8328, 0.8811, 0.9279], ["P", 0.1907, 0.2353, 0.8633], ["O", 0.6037, 0.2473, 0.6521], ["O", 0.3822, 0.2325, 0.5735], ["O", 0.0071, 0.955, 0.6932], ["P", 0.9648, 0.1001, 0.6406], ["O", 0.5519, 0.3854, 0.9269], ["O", 0.8606, 0.6438, 0.5742], ["O", 0.0227, 0.0028, 0.6456], ["P", 0.6641, 0.1655, 0.9571], ["O", 0.3848, 0.473, 0.9166], ["O", 0.3555, 0.3132, 0.8642], ["P", 0.1923, 0.2101, 0.8089], ["O", 0.96, 0.1719, 0.7484], ["O", 0.7752, 0.5286, 0.6617], ["O", 0.1752, 0.0009, 0.5651], ["P", 0.5838, 0.0444, 0.5878], ["O", 0.1154, 0.0654, 0.7534], ["P", 0.1513, 0.5877, 0.9472], ["O", 0.1954, 0.3258, 0.9623], ["O", 0.1419, 0.2529, 0.8363], ["P", 0.6548, 0.6605, 0.9578], ["O", 0.5284, 0.526, 0.9682], ["O", 0.3914, 0.6931, 0.5722], ["O", 0.0324, 0.1253, 0.9267], ["P", 0.4739, 0.6091, 0.6363], ["O", 0.0065, 0.9942, 0.9658], ["O", 0.2285, 0.3984, 0.5746], ["O", 0.614, 0.1671, 0.9298], ["O", 0.8506, 0.1051, 0.7054], ["Ta", 0.433, 0.1789, 0.9302], ["O", 0.1748, 0.8626, 0.9674], ["P", 0.9751, 0.0914, 0.5873], ["O", 0.0205, 0.5084, 0.5706], ["O", 0.9287, 0.956, 0.5733], ["O", 0.2025, 0.5704, 0.6083], ["O", 0.076, 0.1872, 0.7903], ["P", 0.7152, 0.2572, 0.6738], ["O", 0.8233, 0.7827, 0.6616], ["P", 0.9954, 0.8837, 0.6687], ["O", 0.4694, 0.0178, 0.5691], ["O", 0.7223, 0.1022, 0.5751], ["O", 0.6537, 0.0909, 0.6783], ["O", 0.0663, 0.8102, 0.6601], ["O", 0.6446, 0.7871, 0.9666], ["O", 0.8292, 0.508, 0.7265], ["O", 0.8062, 0.6641, 0.6194], ["P", 0.9239, 0.6875, 0.6003], ["O", 0.6907, 0.0294, 0.7458], ["P", 0.0516, 0.5128, 0.5987], ["O", 0.664, 0.2959, 0.6985], ["P", 0.178, 0.8632, 0.9386], ["O", 0.9959, 0.6061, 0.6114], ["O", 0.1699, 0.8686, 0.8465], ["P", 0.7351, 0.3556, 0.727], ["O", 0.2858, 0.6544, 0.9634], ["O", 0.5343, 0.3278, 0.6118], ["O", 0.1219, 0.1692, 0.5988], ["O", 0.0359, 0.8422, 0.6026], ["P", 0.714, 0.5068, 0.8714], ["P", 0.991, 0.0752, 0.7658], ["O", 0.8807, 0.9476, 0.7765], ["O", 0.0785, 0.2505, 0.6413], ["P", 0.1923, 0.9202, 0.588], ["Ta", 0.1909, 0.3147, 0.9272], ["O", 0.7743, 0.6173, 0.8526], ["O", 0.3007, 0.0565, 0.7274], ["O", 0.0221, 0.5268, 0.9645], ["O", 0.6549, 0.8105, 0.5709], ["O", 0.6215, 0.2925, 0.7461], ["O", 0.3587, 0.459, 0.6276], ["O", 0.1397, 0.2843, 0.8848], ["O", 0.6588, 0.8678, 0.6878], ["O", 0.3381, 0.3082, 0.8043], ["O", 0.6333, 0.6402, 0.928], ["O", 0.5451, 0.4888, 0.5738], ["P", 0.7414, 0.0156, 0.6835], ["P", 0.973, 0.9733, 0.9371], ["O", 0.8837, 0.0573, 0.6135], ["O", 0.1874, 0.7952, 0.5731], ["O", 0.1609, 0.0546, 0.8171], ["O", 0.7921, 0.6686, 0.9661], ["O", 0.1471, 0.7109, 0.9306], ["P", 0.2199, 0.127, 0.7285], ["O", 0.1453, 0.4796, 0.9284], ["O", 0.5419, 0.0298, 0.9687], ["O", 0.5955, 0.5846, 0.6461]]}, "structure_after_r2scan": {"lattice_angstrom": [[9.567, 5.524, 0.0], [-9.567, 5.524, 0.0], [0.0, 0.0, 52.234]], "sites_fractional": [["Ga", 0.0035, 0.5019, 0.5358], ["Ga", 0.1707, 0.8355, 0.538], ["Ga", 0.0031, 0.996, 0.5395], ["Ga", 0.1668, 0.3372, 0.5404], ["Ga", 0.34, 0.6706, 0.5369], ["Ga", 0.3245, 0.1593, 0.5394], ["Ga", 0.5022, 0.498, 0.5368], ["Ga", 0.6701, 0.8352, 0.5349], ["Ga", 0.5004, 0.0053, 0.5338], ["Ga", 0.6649, 0.3319, 0.5347], ["Ga", 0.8362, 0.6651, 0.5379], ["Ga", 0.836, 0.1643, 0.5408], ["N", 0.1724, 0.6683, 0.5251], ["N", 0.3321, 0.0011, 0.5237], ["N", 0.1639, 0.1699, 0.5267], ["N", 0.3371, 0.5022, 0.5257], ["N", 0.5033, 0.8376, 0.5241], ["N", 0.4965, 0.3304, 0.5238], ["N", 0.6701, 0.6658, 0.5255], ["N", 0.8367, 0.0013, 0.5254], ["N", 0.6737, 0.1694, 0.5246], ["N", 0.8348, 0.5006, 0.525], ["N", 0.9996, 0.8298, 0.5256], ["N", 0.0008, 0.3341, 0.5257], ["Ga", 0.1679, 0.6675, 0.4876], ["Ga", 0.3323, 0.0008, 0.4871], ["Ga", 0.1664, 0.1677, 0.4888], ["Ga", 0.3332, 0.4994, 0.488], ["Ga", 0.5, 0.8336, 0.4869], ["Ga", 0.4984, 0.3323, 0.4873], ["Ga", 0.6673, 0.6659, 0.4876], ["Ga", 0.8349, 0.0018, 0.4881], ["Ga", 0.6691, 0.1675, 0.4874], ["Ga", 0.8337, 0.5006, 0.4874], ["Ga", 0.9999, 0.8334, 0.488], ["Ga", 0.0002, 0.3325, 0.4883], ["N", 0.0, 0.5, 0.4752], ["N", 0.1667, 0.8333, 0.4752], ["N", 0.0, 0.0, 0.4752], ["N", 0.1667, 0.3333, 0.4752], ["N", 0.3333, 0.6667, 0.4752], ["N", 0.3333, 0.1667, 0.4752], ["N", 0.5, 0.5, 0.4752], ["N", 0.6667, 0.8333, 0.4752], ["N", 0.5, 0.0, 0.4752], ["N", 0.6667, 0.3333, 0.4752], ["N", 0.8333, 0.6667, 0.4752], ["N", 0.8333, 0.1667, 0.4752], ["Ga", 0.0, 0.5, 0.4377], ["Ga", 0.1667, 0.8333, 0.4377], ["Ga", 0.0, 0.0, 0.4377], ["Ga", 0.1667, 0.3333, 0.4377], ["Ga", 0.3333, 0.6667, 0.4377], ["Ga", 0.3333, 0.1667, 0.4377], ["Ga", 0.5, 0.5, 0.4377], ["Ga", 0.6667, 0.8333, 0.4377], ["Ga", 0.5, 0.0, 0.4377], ["Ga", 0.6667, 0.3333, 0.4377], ["Ga", 0.8333, 0.6667, 0.4377], ["Ga", 0.8333, 0.1667, 0.4377], ["N", 0.1667, 0.6667, 0.4255], ["N", 0.3333, 1.0, 0.4255], ["N", 0.1667, 0.1667, 0.4255], ["N", 0.3333, 0.5, 0.4255], ["N", 0.5, 0.8333, 0.4255], ["N", 0.5, 0.3333, 0.4255], ["N", 0.6667, 0.6667, 0.4255], ["N", 0.8333, 1.0, 0.4255], ["N", 0.6667, 0.1667, 0.4255], ["N", 0.8333, 0.5, 0.4255], ["N", 0.0, 0.8333, 0.4255], ["N", 1.0, 0.3333, 0.4255], ["Ga", 0.1667, 0.6667, 0.388], ["Ga", 0.3333, 1.0, 0.388], ["Ga", 0.1667, 0.1667, 0.388], ["Ga", 0.3333, 0.5, 0.388], ["Ga", 0.5, 0.8333, 0.388], ["Ga", 0.5, 0.3333, 0.388], ["Ga", 0.6667, 0.6667, 0.388], ["Ga", 0.8333, 1.0, 0.388], ["Ga", 0.6667, 0.1667, 0.388], ["Ga", 0.8333, 0.5, 0.388], ["Ga", 0.0, 0.8333, 0.388], ["Ga", 1.0, 0.3333, 0.388], ["N", 0.0, 0.5, 0.3757], ["N", 0.1667, 0.8333, 0.3757], ["N", 0.0, 0.0, 0.3757], ["N", 0.1667, 0.3333, 0.3757], ["N", 0.3333, 0.6667, 0.3757], ["N", 0.3333, 0.1667, 0.3757], ["N", 0.5, 0.5, 0.3757], ["N", 0.6667, 0.8333, 0.3757], ["N", 0.5, 0.0, 0.3757], ["N", 0.6667, 0.3333, 0.3757], ["N", 0.8333, 0.6667, 0.3757], ["N", 0.8333, 0.1667, 0.3757], ["Ga", 0.0, 0.5, 0.3383], ["Ga", 0.1667, 0.8333, 0.3383], ["Ga", 0.0, 0.0, 0.3383], ["Ga", 0.1667, 0.3333, 0.3383], ["Ga", 0.3333, 0.6667, 0.3383], ["Ga", 0.3333, 0.1667, 0.3383], ["Ga", 0.5, 0.5, 0.3383], ["Ga", 0.6667, 0.8333, 0.3383], ["Ga", 0.5, 0.0, 0.3383], ["Ga", 0.6667, 0.3333, 0.3383], ["Ga", 0.8333, 0.6667, 0.3383], ["Ga", 0.8333, 0.1667, 0.3383], ["N", 0.1667, 0.6667, 0.326], ["N", 0.3333, 1.0, 0.326], ["N", 0.1667, 0.1667, 0.326], ["N", 0.3333, 0.5, 0.326], ["N", 0.5, 0.8333, 0.326], ["N", 0.5, 0.3333, 0.326], ["N", 0.6667, 0.6667, 0.326], ["N", 0.8333, 1.0, 0.326], ["N", 0.6667, 0.1667, 0.326], ["N", 0.8333, 0.5, 0.326], ["N", 0.0, 0.8333, 0.326], ["N", 1.0, 0.3333, 0.326], ["H", 0.3333, 1.0, 0.3065], ["H", 0.1667, 0.1667, 0.3065], ["H", 0.3333, 0.5, 0.3065], ["H", 0.5, 0.8333, 0.3065], ["H", 0.6667, 0.6667, 0.3065], ["H", 0.6667, 0.1667, 0.3065], ["H", 0.8333, 0.5, 0.3065], ["H", 0.0, 0.8333, 0.3065], ["H", 1.0, 0.3333, 0.3065], ["Ga", 0.9993, 0.5008, 0.9996], ["Ga", 0.1657, 0.8349, 0.0021], ["Ga", 0.9984, 0.9981, 0.0002], ["Ga", 0.168, 0.3296, 0.997], ["Ga", 0.3263, 0.6643, 0.9985], ["Ga", 0.3381, 0.1659, 0.9979], ["Ga", 0.4991, 0.4996, 0.0024], ["Ga", 0.6619, 0.8291, 0.0007], ["Ga", 0.5013, 0.0008, 0.0025], ["Ga", 0.6662, 0.3311, 0.0023], ["Ga", 0.8279, 0.6657, 0.0005], ["Ga", 0.8286, 0.1655, 0.9986], ["N", 0.1645, 0.6668, 0.0124], ["N", 0.3335, 0.0009, 0.0126], ["N", 0.1694, 0.1655, 0.0106], ["N", 0.3285, 0.4987, 0.011], ["N", 0.4939, 0.8279, 0.0117], ["N", 0.4986, 0.3319, 0.0125], ["N", 0.6653, 0.6666, 0.0142], ["N", 0.8305, 0.9995, 0.011], ["N", 0.6691, 0.1661, 0.0145], ["N", 0.8342, 0.5017, 0.0118], ["N", 0.9961, 0.8311, 0.0123], ["N", 0.0005, 0.3314, 0.0098], ["Ga", 0.1667, 0.6666, 0.0498], ["Ga", 0.3336, 0.0012, 0.05], ["Ga", 0.168, 0.1673, 0.0489], ["Ga", 0.3318, 0.4998, 0.0492], ["Ga", 0.4987, 0.8318, 0.0496], ["Ga", 0.4992, 0.3324, 0.0499], ["Ga", 0.6669, 0.6669, 0.0507], ["Ga", 0.8328, 0.0004, 0.0493], ["Ga", 0.6677, 0.1667, 0.0508], ["Ga", 0.8339, 0.5008, 0.0497], ["Ga", 0.9989, 0.8329, 0.0499], ["Ga", 0.0002, 0.3326, 0.0487], ["N", 0.0, 0.5, 0.062], ["N", 0.1667, 0.8333, 0.062], ["N", 0.0, 0.0, 0.062], ["N", 0.1667, 0.3333, 0.062], ["N", 0.3333, 0.6667, 0.062], ["N", 0.3333, 0.1667, 0.062], ["N", 0.5, 0.5, 0.062], ["N", 0.6667, 0.8333, 0.062], ["N", 0.5, 0.0, 0.062], ["N", 0.6667, 0.3333, 0.062], ["N", 0.8333, 0.6667, 0.062], ["N", 0.8333, 0.1667, 0.062], ["Ga", 0.0, 0.5, 0.0994], ["Ga", 0.1667, 0.8333, 0.0994], ["Ga", 0.0, 0.0, 0.0994], ["Ga", 0.1667, 0.3333, 0.0994], ["Ga", 0.3333, 0.6667, 0.0994], ["Ga", 0.3333, 0.1667, 0.0994], ["Ga", 0.5, 0.5, 0.0994], ["Ga", 0.6667, 0.8333, 0.0994], ["Ga", 0.5, 0.0, 0.0994], ["Ga", 0.6667, 0.3333, 0.0994], ["Ga", 0.8333, 0.6667, 0.0994], ["Ga", 0.8333, 0.1667, 0.0994], ["N", 0.1667, 0.6667, 0.1117], ["N", 0.3333, 1.0, 0.1117], ["N", 0.1667, 0.1667, 0.1117], ["N", 0.3333, 0.5, 0.1117], ["N", 0.5, 0.8333, 0.1117], ["N", 0.5, 0.3333, 0.1117], ["N", 0.6667, 0.6667, 0.1117], ["N", 0.8333, 1.0, 0.1117], ["N", 0.6667, 0.1667, 0.1117], ["N", 0.8333, 0.5, 0.1117], ["N", 0.0, 0.8333, 0.1117], ["N", 1.0, 0.3333, 0.1117], ["Ga", 0.1667, 0.6667, 0.1492], ["Ga", 0.3333, 1.0, 0.1492], ["Ga", 0.1667, 0.1667, 0.1492], ["Ga", 0.3333, 0.5, 0.1492], ["Ga", 0.5, 0.8333, 0.1492], ["Ga", 0.5, 0.3333, 0.1492], ["Ga", 0.6667, 0.6667, 0.1492], ["Ga", 0.8333, 1.0, 0.1492], ["Ga", 0.6667, 0.1667, 0.1492], ["Ga", 0.8333, 0.5, 0.1492], ["Ga", 0.0, 0.8333, 0.1492], ["Ga", 1.0, 0.3333, 0.1492], ["N", 0.0, 0.5, 0.1614], ["N", 0.1667, 0.8333, 0.1614], ["N", 0.0, 0.0, 0.1614], ["N", 0.1667, 0.3333, 0.1614], ["N", 0.3333, 0.6667, 0.1614], ["N", 0.3333, 0.1667, 0.1614], ["N", 0.5, 0.5, 0.1614], ["N", 0.6667, 0.8333, 0.1614], ["N", 0.5, 0.0, 0.1614], ["N", 0.6667, 0.3333, 0.1614], ["N", 0.8333, 0.6667, 0.1614], ["N", 0.8333, 0.1667, 0.1614], ["Ga", 0.0, 0.5, 0.1989], ["Ga", 0.1667, 0.8333, 0.1989], ["Ga", 0.0, 0.0, 0.1989], ["Ga", 0.1667, 0.3333, 0.1989], ["Ga", 0.3333, 0.6667, 0.1989], ["Ga", 0.3333, 0.1667, 0.1989], ["Ga", 0.5, 0.5, 0.1989], ["Ga", 0.6667, 0.8333, 0.1989], ["Ga", 0.5, 0.0, 0.1989], ["Ga", 0.6667, 0.3333, 0.1989], ["Ga", 0.8333, 0.6667, 0.1989], ["Ga", 0.8333, 0.1667, 0.1989], ["N", 0.1667, 0.6667, 0.2111], ["N", 0.3333, 1.0, 0.2111], ["N", 0.1667, 0.1667, 0.2111], ["N", 0.3333, 0.5, 0.2111], ["N", 0.5, 0.8333, 0.2111], ["N", 0.5, 0.3333, 0.2111], ["N", 0.6667, 0.6667, 0.2111], ["N", 0.8333, 1.0, 0.2111], ["N", 0.6667, 0.1667, 0.2111], ["N", 0.8333, 0.5, 0.2111], ["N", 0.0, 0.8333, 0.2111], ["N", 1.0, 0.3333, 0.2111], ["H", 0.3333, 1.0, 0.2307], ["H", 0.1667, 0.1667, 0.2307], ["H", 0.3333, 0.5, 0.2307], ["H", 0.5, 0.8333, 0.2307], ["H", 0.6667, 0.6667, 0.2307], ["H", 0.6667, 0.1667, 0.2307], ["H", 0.8333, 0.5, 0.2307], ["H", 0.0, 0.8333, 0.2307], ["H", 1.0, 0.3333, 0.2307], ["Ta", 0.18, 0.3824, 0.6088], ["O", 0.8411, 0.3304, 0.7288], ["O", 0.31, 0.9653, 0.9262], ["O", 0.5751, 0.1331, 0.6121], ["O", 0.2943, 0.0002, 0.6074], ["O", 0.9644, 0.1943, 0.5694], ["O", 0.7562, 0.4459, 0.8877], ["O", 0.7937, 0.1631, 0.9626], ["O", 0.5688, 0.5186, 0.8848], ["O", 0.4323, 0.1744, 0.8883], ["O", 0.6743, 0.3015, 0.9681], ["P", 0.5279, 0.777, 0.5868], ["O", 0.3507, 0.1102, 0.8431], ["O", 0.5692, 0.3433, 0.8523], ["P", 0.5252, 0.4957, 0.9128], ["O", 0.2773, 0.2121, 0.9212], ["P", 0.7511, 0.6461, 0.6494], ["O", 0.6382, 0.3321, 0.5699], ["P", 0.5201, 0.3521, 0.5806], ["O", 0.0618, 0.8978, 0.9274], ["O", 0.5438, 0.6938, 0.609], ["O", 0.1257, 0.0743, 0.8622], ["O", 0.842, 0.0906, 0.6604], ["P", 0.8014, 0.177, 0.7344], ["O", 0.1239, 0.2012, 0.7078], ["P", 0.4297, 0.2331, 0.8626], ["O", 0.7733, 0.3857, 0.6148], ["O", 0.4248, 0.6987, 0.6512], ["O", 0.8521, 0.3417, 0.6653], ["O", 0.3813, 0.1718, 0.9632], ["P", 0.6323, 0.2887, 0.6225], ["O", 0.54, 0.9082, 0.6014], ["P", 0.182, 0.0073, 0.8403], ["O", 0.9899, 0.3677, 0.6086], ["O", 0.8253, 0.8787, 0.9283], ["P", 0.171, 0.2353, 0.8614], ["O", 0.5946, 0.2614, 0.6514], ["O", 0.3771, 0.2398, 0.5723], ["O", 0.9664, 0.9424, 0.6977], ["P", 0.9625, 0.1145, 0.6431], ["O", 0.5448, 0.3824, 0.9255], ["O", 0.8577, 0.6562, 0.5745], ["O", 0.0206, 0.0193, 0.6513], ["P", 0.6566, 0.1642, 0.9566], ["O", 0.3768, 0.4713, 0.9161], ["O", 0.3358, 0.3065, 0.8632], ["P", 0.1882, 0.2167, 0.8068], ["O", 0.9333, 0.2006, 0.7513], ["O", 0.7742, 0.5411, 0.6607], ["O", 0.1731, 0.0036, 0.5645], ["P", 0.5818, 0.0539, 0.588], ["O", 0.0156, 0.0287, 0.7454], ["P", 0.1461, 0.5866, 0.9466], ["O", 0.1856, 0.3239, 0.9612], ["O", 0.1272, 0.2566, 0.8342], ["P", 0.6496, 0.6571, 0.957], ["O", 0.5241, 0.5217, 0.9674], ["O", 0.3935, 0.7001, 0.5721], ["O", 0.0252, 0.1211, 0.9254], ["P", 0.4701, 0.6212, 0.6358], ["O", 0.0042, 0.9968, 0.9653], ["O", 0.2203, 0.404, 0.5743], ["O", 0.6068, 0.1648, 0.9293], ["O", 0.8376, 0.1305, 0.707], ["Ta", 0.4252, 0.1772, 0.9288], ["O", 0.1704, 0.8618, 0.967], ["P", 0.9762, 0.0963, 0.5886], ["O", 0.0056, 0.5104, 0.571], ["O", 0.9298, 0.9614, 0.5744], ["O", 0.195, 0.5783, 0.6071], ["O", 0.0951, 0.2022, 0.7842], ["P", 0.7081, 0.276, 0.6737], ["O", 0.8156, 0.7936, 0.6621], ["P", 0.9794, 0.8883, 0.6715], ["O", 0.4685, 0.0236, 0.5686], ["O", 0.7209, 0.1143, 0.5755], ["O", 0.6449, 0.1089, 0.6781], ["O", 0.0621, 0.825, 0.665], ["O", 0.6374, 0.7823, 0.966], ["O", 0.8394, 0.5523, 0.7185], ["O", 0.8035, 0.6813, 0.6195], ["P", 0.9198, 0.6975, 0.6007], ["O", 0.6654, 0.0752, 0.744], ["P", 0.0421, 0.5176, 0.5989], ["O", 0.6594, 0.3208, 0.6973], ["P", 0.1715, 0.8616, 0.9382], ["O", 0.9886, 0.6131, 0.6116], ["O", 0.1347, 0.8618, 0.8438], ["P", 0.7425, 0.4058, 0.7249], ["O", 0.2812, 0.6533, 0.9626], ["O", 0.5257, 0.3344, 0.611], ["O", 0.1243, 0.178, 0.5993], ["O", 0.037, 0.8506, 0.603], ["P", 0.695, 0.4945, 0.8684], ["P", 0.9564, 0.0864, 0.7656], ["O", 0.8503, 0.9898, 0.7829], ["O", 0.0804, 0.2624, 0.6412], ["P", 0.1909, 0.925, 0.5878], ["Ta", 0.1821, 0.3128, 0.9258], ["O", 0.7533, 0.6036, 0.8493], ["O", 0.2046, 0.0193, 0.7199], ["O", 0.0173, 0.525, 0.964], ["O", 0.6558, 0.8233, 0.5705], ["O", 0.6332, 0.3537, 0.7445], ["O", 0.3582, 0.4726, 0.6261], ["O", 0.1246, 0.2853, 0.8837], ["O", 0.6586, 0.8896, 0.6875], ["O", 0.3366, 0.3127, 0.8059], ["O", 0.6274, 0.6367, 0.9272], ["O", 0.5404, 0.4951, 0.573], ["P", 0.7348, 0.0392, 0.6852], ["P", 0.9668, 0.9718, 0.9369], ["O", 0.8874, 0.0607, 0.6153], ["O", 0.184, 0.7985, 0.5732], ["O", 0.145, 0.0572, 0.8147], ["O", 0.7876, 0.6661, 0.9652], ["O", 0.1399, 0.7094, 0.9301], ["P", 0.106, 0.0687, 0.7171], ["O", 0.1393, 0.4809, 0.9272], ["O", 0.5354, 0.0279, 0.9682], ["O", 0.5909, 0.5971, 0.6464]]}, "definitions": "The barrier for holes is the channel's valence edge less the insulator's, and that for electrons is the insulator's conduction edge less the channel's. By our own rule, the glass's valence edge passes over one filled level for every 20 anions, which in oxides usually puts it 0.2 to 0.7 eV under the highest, and with nitrogen can put it further. Its conduction edge passes over up to as many empty levels that are spread over fewer than ten atoms.", "notes_on_the_results": {"why_null": "Most of this design's stacks have no gap, so charge can cross their interfaces and pin the line-up. The mean barriers are left null, as are those of each stack with no gap."}, "run_times": ["r²SCAN and HSE06 on the channel's crystal (4 atoms): 11 s on 16 vCPUs (Intel Xeon).", "melt, quench and vibrations of the glass with PET-MAD, 6 runs (105 atoms): 2,203 to 3,036 s each on 4 vCPUs (AMD EPYC).", "r²SCAN relaxation of the glass in the DFT code, 6 runs (105 atoms): 554 to 1,867 s each on 16 vCPUs (AMD EPYC, Intel Xeon).", "levels of the glass in the DFT code, once with HSE06 and twice with dielectric-dependent PBE0, 6 runs (105 atoms): 266 to 428 s each on 16 vCPUs (AMD EPYC).", "melt and quench of the insulator on the channel with PET-MAD, 10 runs (289 atoms): 848 to 1,522 s each on 16 vCPUs (AMD EPYC, Intel Xeon).", "r²SCAN relaxation of the stack in the DFT code, 10 runs (379 atoms): 625 to 2,402 s each on 16 vCPUs (AMD EPYC, Intel Xeon)."]}